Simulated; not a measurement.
{"formula": "Fe3Sb", "space_group": "Fm-3m", "property": "Bader charges", "method": {"name": "r²SCAN, with Bader's analysis of the density", "program": "our DFT code", "known_error": "In our tests on over 100 crystals, our DFT code's and VASP's mean charges of an element differed by 0.01 e in the median, and by about 0.3 e at most, in perchlorates, where our DFT code's match a calculation with all the electrons."}, "notes": ["Sites are numbered by element in the order of the structure's list, and are given only where an element's atoms differ by 0.05 e or more.", "A Bader charge is not an oxidation state: in a salt it's usually smaller, and in an alloy it also counts how the atoms share the space.", "Our own script averages the atoms' charges, and gives any maximum of the density on a bond between two like atoms of a non-metal or metalloid to those atoms.", "Electrons between the atoms, as in an electride, count as an atom's unless the density has a maximum there.", "The values leave out spin–orbit coupling.", "The remaining notes are on the crystal's structure and ground state.", "r²SCAN puts the magnetic metals Cr, Fe and Co too low in energy beside many of their compounds, so one that has been made can seem unstable, most of all where that element is among its competing phases.", "r²SCAN can give a metal moments that are too large, or that the real one lacks, and can choose the wrong order."], "caution": "The crystal's structure or ground state is in some doubt; see the notes after the results.", "values": {"mean_charges_e": {"Fe": 0.09, "Sb": -0.26}, "charges_of_unlike_sites_e": {"Fe1": 0.23, "Fe2": 0.02}, "mean_basin_volumes_Å3": {"Fe": 11.9, "Sb": 18.5}}, "structure": {"cell": {"a": 6.005}, "sites": [["Fe", "4a", 0, 0, 0], ["Fe", "8c", 0.25, 0.25, 0.25], ["Sb", "4b", 0.5, 0.5, 0.5]], "relaxed_in": "r²SCAN", "starting_structure": "a calculated one from the Open Quantum Materials Database"}, "ground_state": {"method": "r²SCAN", "program": "our DFT code", "energy_above_hull_meV_per_atom": 150, "magnetic_order": "ferromagnetic"}, "notes_on_the_results": {"notes": ["The remaining notes are on the crystal's structure and ground state.", "Another structure of this formula, one from the Materials Project in space group P6_3/mmc, lies 77 meV per atom below the crystal."]}, "run_times": {"this_property": ["Our DFT code, r²SCAN single point with Bader charges (4 atoms, 16×16×16 k-mesh, spin-polarised): 40 s on 4 vCPUs (AMD EPYC)."]}}